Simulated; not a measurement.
{"series": "added I, on bare Ag(111)", "what_changes": "the coverage", "about": "These values are gathered from the members' own records, and the series may have further members that aren't given here. A pair of members is compared in the methods that have both. The methods disagree on it if two put it in opposite orders, each by more than any stated margin, and it's otherwise too close to tell if one is within that margin. Signs are counted likewise. A percentage is null where the mean size is within the margin. Agreement between methods doesn't show that they're right.", "quantities": [{"quantity": "the mean energy of 1/2 I₂(g) → I(surface), in eV"}, {"quantity": "the change of the work function, in eV", "methods_and_checks": [{"for": ["1.2 per nm², or 1/12 for each (1×1) cell of the unreconstructed face", "3.5 per nm², or 1/4 for each (1×1) cell of the unreconstructed face", "4.6 per nm², or 1/3 for each (1×1) cell of the unreconstructed face"], "about": "r²SCAN+rVV10, on the lowest structures that a search on learned potentials and DFT's relaxations found. A mean or a change counts from the starting surface. RPBE and rev-vdW-DF2 are single points on the r²SCAN+rVV10 structures and lattice, and of those only rev-vdW-DF2 has dispersion. The cell keeps the untreated lattice, so a modified layer can be strained. Energies have no zero-point, thermal or spin–orbit terms, and none is a barrier. Against measurements, r²SCAN+rVV10 overbound atoms on metals by a mean 12% of their bonds (28% for halogens), where RPBE erred by 5%, and its shifts of levels were off by 38%. Both missed our marks."}, {"for": ["6.9 per nm², or 1/2 for each (1×1) cell of the unreconstructed face", "10.4 per nm², or 3/4 for each (1×1) cell of the unreconstructed face"], "about": "r²SCAN+rVV10, on the lowest structures that a search on learned potentials and DFT's relaxations found. A mean or a change counts from the starting surface. RPBE and rev-vdW-DF2 are single points on the r²SCAN+rVV10 structures and lattice, and of those only rev-vdW-DF2 has dispersion. The cell keeps the untreated lattice, so a modified layer can be strained. Energies have no zero-point, thermal or spin–orbit terms, and none is a barrier. Against measurements, r²SCAN+rVV10 overbound atoms on metals by a mean 12% of their bonds (28% for halogens), where RPBE erred by 5%, and its shifts of levels were off by 38%. Both missed our marks. A rebuilt layer's shift of levels depends on the structure that its search ended in, which all the methods share. In 76 such layers a second search moved it by a mean 22% (0.24 eV) in r²SCAN+rVV10, and by up to 2 eV, with a change of sign. It moved 78 plain overlayers' shifts by a mean 4%, and seven of those by 0.05 to 0.5 eV."}], "members": [{"member": "1.2 per nm², or 1/12 for each (1×1) cell of the unreconstructed face", "r²SCAN+rVV10": 0.19, "RPBE": 0.2, "rev-vdW-DF2": 0.13}, {"member": "3.5 per nm², or 1/4 for each (1×1) cell of the unreconstructed face", "r²SCAN+rVV10": 0.45, "RPBE": 0.47, "rev-vdW-DF2": 0.3}, {"member": "4.6 per nm², or 1/3 for each (1×1) cell of the unreconstructed face", "r²SCAN+rVV10": 0.53, "RPBE": 0.54, "rev-vdW-DF2": 0.36}, {"member": "6.9 per nm², or 1/2 for each (1×1) cell of the unreconstructed face", "r²SCAN+rVV10": 1.05, "RPBE": 1.02, "rev-vdW-DF2": 0.82}, {"member": "10.4 per nm², or 3/4 for each (1×1) cell of the unreconstructed face", "r²SCAN+rVV10": 1.0, "RPBE": 0.96, "rev-vdW-DF2": 0.75}], "agreement": {"margin": 0.03, "all methods": {"on_each_member's_sign": {"agree": 5, "disagree": 0}, "on_each_pair's_order": {"agree": 10, "disagree": 0}}, "RPBE against r²SCAN+rVV10": {"on_each_member's_sign": {"agree": 5, "disagree": 0}, "on_each_pair's_order": {"agree": 10, "disagree": 0}, "mean_difference": -0.006, "mean_absolute_difference_as_percent_of_the_mean_size": 3.4, "mean_absolute_difference_in_changes_between_members_as_percent_of_their_mean_size": 7.0}, "rev-vdW-DF2 against r²SCAN+rVV10": {"on_each_member's_sign": {"agree": 5, "disagree": 0}, "on_each_pair's_order": {"agree": 10, "disagree": 0}, "mean_difference": -0.172, "mean_absolute_difference_as_percent_of_the_mean_size": 26.7, "mean_absolute_difference_in_changes_between_members_as_percent_of_their_mean_size": 20.3}}}, {"quantity": "the energy to take off Ag(g), in eV", "methods_and_checks": ["r²SCAN+rVV10. Each value is one local removal from the lowest structure that a search found, with ligands from within 5 Å. What stays behind was only relaxed, so a value is an upper bound, and can jump by several eV between members with the atom that was within reach and how well its hole heals. All the methods share those structures, so their agreement doesn't make such a jump a trend in etching. None has been checked against a measurement. RPBE and rev-vdW-DF2 are single points on the r²SCAN+rVV10 structures and lattice, and of those only rev-vdW-DF2 has dispersion. The cell keeps the untreated lattice, so a modified layer can be strained. Energies have no zero-point, thermal or spin–orbit terms, and none is a barrier."], "members": [{"member": "1.2 per nm², or 1/12 for each (1×1) cell of the unreconstructed face", "note": "Bonds cut: 9 Ag–Ag and 1 Ag–I.", "r²SCAN+rVV10": 3.52, "RPBE": 2.25, "rev-vdW-DF2": 3.08}, {"member": "3.5 per nm², or 1/4 for each (1×1) cell of the unreconstructed face", "note": "Bonds cut: 9 Ag–Ag and 1 Ag–I.", "r²SCAN+rVV10": 3.56, "RPBE": 2.27, "rev-vdW-DF2": 3.13}, {"member": "4.6 per nm², or 1/3 for each (1×1) cell of the unreconstructed face", "note": "Bonds cut: 9 Ag–Ag and 1 Ag–I.", "r²SCAN+rVV10": 3.55, "RPBE": 2.16, "rev-vdW-DF2": 3.1}, {"member": "6.9 per nm², or 1/2 for each (1×1) cell of the unreconstructed face", "note": "Bonds cut: 4 Ag–Ag and 3 Ag–I.", "r²SCAN+rVV10": 3.25, "RPBE": 2.52, "rev-vdW-DF2": 2.92}, {"member": "10.4 per nm², or 3/4 for each (1×1) cell of the unreconstructed face", "note": "Bonds cut: 4 Ag–Ag and 4 Ag–I.", "r²SCAN+rVV10": 3.26, "RPBE": 1.87, "rev-vdW-DF2": 2.78}], "agreement": {"margin": 0.03, "all methods": {"on_each_member's_sign": {"agree": 5, "disagree": 0}, "on_each_pair's_order": {"agree": 3, "disagree": 3, "too_close_to_tell": 4}}, "RPBE against r²SCAN+rVV10": {"on_each_member's_sign": {"agree": 5, "disagree": 0}, "on_each_pair's_order": {"agree": 3, "disagree": 3, "too_close_to_tell": 4}, "mean_difference": -1.21, "mean_absolute_difference_as_percent_of_the_mean_size": 35.4, "mean_absolute_difference_in_changes_between_members_as_percent_of_their_mean_size": 158.2}, "rev-vdW-DF2 against r²SCAN+rVV10": {"on_each_member's_sign": {"agree": 5, "disagree": 0}, "on_each_pair's_order": {"agree": 7, "disagree": 0, "too_close_to_tell": 3}, "mean_difference": -0.426, "mean_absolute_difference_as_percent_of_the_mean_size": 12.4, "mean_absolute_difference_in_changes_between_members_as_percent_of_their_mean_size": 35.2}}}, {"quantity": "the energy to take off AgI(g), in eV", "methods_and_checks": ["r²SCAN+rVV10. Each value is one local removal from the lowest structure that a search found, with ligands from within 5 Å. What stays behind was only relaxed, so a value is an upper bound, and can jump by several eV between members with the atom that was within reach and how well its hole heals. All the methods share those structures, so their agreement doesn't make such a jump a trend in etching. None has been checked against a measurement. RPBE and rev-vdW-DF2 are single points on the r²SCAN+rVV10 structures and lattice, and of those only rev-vdW-DF2 has dispersion. The cell keeps the untreated lattice, so a modified layer can be strained. Energies have no zero-point, thermal or spin–orbit terms, and none is a barrier."], "members": [{"member": "1.2 per nm², or 1/12 for each (1×1) cell of the unreconstructed face", "note": "Bonds cut: 9 Ag–Ag and 2 Ag–I. It had 1 of its 1 ligand already.", "r²SCAN+rVV10": 4.0, "RPBE": 2.04, "rev-vdW-DF2": 3.37}, {"member": "3.5 per nm², or 1/4 for each (1×1) cell of the unreconstructed face", "note": "Bonds cut: 9 Ag–Ag and 2 Ag–I. It had 1 of its 1 ligand already.", "r²SCAN+rVV10": 3.93, "RPBE": 1.92, "rev-vdW-DF2": 3.34}, {"member": "4.6 per nm², or 1/3 for each (1×1) cell of the unreconstructed face", "note": "Bonds cut: 9 Ag–Ag and 2 Ag–I. It had 1 of its 1 ligand already. With the rest in its lowest known form it would be 3.76 eV in r²SCAN+rVV10.", "r²SCAN+rVV10": 3.93, "RPBE": 1.78, "rev-vdW-DF2": 3.33}, {"member": "6.9 per nm², or 1/2 for each (1×1) cell of the unreconstructed face", "note": "Bonds cut: 4 Ag–Ag and 3 Ag–I. It had 1 of its 1 ligand already.", "r²SCAN+rVV10": 2.32, "RPBE": 0.75, "rev-vdW-DF2": 1.94}, {"member": "10.4 per nm², or 3/4 for each (1×1) cell of the unreconstructed face", "note": "Bonds cut: 4 Ag–Ag and 4 Ag–I. It had 1 of its 1 ligand already.", "r²SCAN+rVV10": 2.55, "RPBE": 0.93, "rev-vdW-DF2": 2.11}], "agreement": {"margin": 0.03, "all methods": {"on_each_member's_sign": {"agree": 5, "disagree": 0}, "on_each_pair's_order": {"agree": 8, "disagree": 0, "too_close_to_tell": 2}}, "RPBE against r²SCAN+rVV10": {"on_each_member's_sign": {"agree": 5, "disagree": 0}, "on_each_pair's_order": {"agree": 9, "disagree": 0, "too_close_to_tell": 1}, "mean_difference": -1.86, "mean_absolute_difference_as_percent_of_the_mean_size": 55.6, "mean_absolute_difference_in_changes_between_members_as_percent_of_their_mean_size": 32.7}, "rev-vdW-DF2 against r²SCAN+rVV10": {"on_each_member's_sign": {"agree": 5, "disagree": 0}, "on_each_pair's_order": {"agree": 8, "disagree": 0, "too_close_to_tell": 2}, "mean_difference": -0.528, "mean_absolute_difference_as_percent_of_the_mean_size": 15.8, "mean_absolute_difference_in_changes_between_members_as_percent_of_their_mean_size": 13.9}}}]}